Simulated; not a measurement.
{"title": "CF₂ inserting into the Si–Si dimer bond of (*Si)₂(*SiCl)SiCl, on Si(100)-(2×1), with one Cl on each dimer atom", "sort": "insertion into a dimer bond", "process": "chemical etching, by neutral molecules or atoms in a vacuum, with no ions, light or solvent", "equation": "(*Si)₂(*SiCl)SiCl + CF₂(g) → (*Si)₂SiCl–CF₂–*SiCl", "notation": "A star marks an atom that is bound to the rest of the solid, a dot a dangling bond, and (g) one molecule or atom in the gas.", "surface": "Si(100)-(2×1), with one Cl on each dimer atom.", "molecules": ["CF₂, difluorocarbene"], "series": [{"series": "An insertion into one of a surface atom's bonds (the etchant: CF₂; the surface: Si(100)-(2×1), with one Cl on each dimer atom; the site: 1; the atom's end groups: Cl; the atom's bonds to the solid: 3; the kind of bond: one to the solid)", "what_changes": "the bond", "here": "to *SiCl (a dimer bond)"}, {"series": "An insertion into one of a surface atom's bonds (the etchant: CF₂; the atom's end groups: Cl; the atom's bonds to the solid: 3; the kind of bond: one to the solid)", "what_changes": "the surface and its site, and where an atom has unlike bonds the one that breaks", "here": "Si(100)-(2×1), with one Cl on each dimer atom; site 1; (*Si)₂(*SiCl)SiCl; bond to *SiCl (a dimer bond)"}], "method": {"slab": "The slab was cut from the bulk crystal, with 7 atomic layers and an H-capped back. The lowest 2 layers and their H are held. For this record DFT relaxed all but the 32 held atoms of the slab's 80 (Si₅₆H₁₆Cl₈), in a periodic cell of 10.87 by 10.87 Å at 90° (1.18 nm²) that is 27.5 Å high. The cell's sides and the held atoms' places were set beforehand, with our DFT code, another plane-wave PAW code.", "dft": "Plane-wave PAW DFT in VASP 6.6.1, with a cutoff of 500 eV, a 2×2 mesh of k-points shifted from Γ by 0.5 and 0.5 of a step, Gaussian smearing of 0.01 eV and a dipole correction. Each gas is one molecule in a box, at the same cutoff. The PAW datasets are VASP's C_GW_new, Cl_h, F_GW_new, H_GW and Si, whose projectors are applied in real space on slabs. Structures were converged on r²SCAN+rVV10's own forces, to 0.03 eV/Å unless a doubt says otherwise, by our optimiser, in which a learned potential only chooses the next point. Each energy is then a single point from a fresh start, with its total moment held at a whole number. Where a closed shell on a slab had orbitals that polarise easily, or a narrow gap, a start with opposed moments was tried too, and a triplet if that won, if the gap was narrow or, in r²SCAN+rVV10, if one atom had filled and empty levels close together. A molecule with a small gap was tried at other total moments. Other methods began from r²SCAN+rVV10's moments, and on a slab kept an open shell's total. The lowest state is given, and that search can miss a lower one. The values in HSE06-D3(BJ), rev-vdW-DF2 and RPBE are such single points on r²SCAN+rVV10's structures, and not those methods' own minima or saddles. RPBE has no dispersion term, so can put a state that dispersion binds, as it does a large adsorbed molecule, far too high. Short launches in RPBE start each run, seed its spins, and print the charges of r²SCAN+rVV10's orbitals, which they then hold still. Their energies and forces, of which VASP can warn, aren't used. HSE06's exact exchange is on VASP's coarser grid (PRECFOCK = Fast), which by an estimate puts about 1% of such cases off by 0.02 to 0.05 eV, or over 10% of a small value.", "search": "Paths were searched with the potential PET-MAD (PET-MAD-S 1.6, learned from r²SCAN without spin), with D3(BJ) added. From 1 choice of reacting atoms it relaxed 283 poses with the bonds half made, tried to climb from 2 of them to saddles, and drove the bonds from 78 other starts, and found 2 paths, repeats included. 2 of the lowest paths were then tried in DFT. A path, or another reaction altogether, may exist. Beside those counts, a second search from 21 new starts, with another learned potential, offered DFT no further path.", "zero_point_terms": "They are harmonic, from the vibrations of 11 atoms at and around the reacting bonds, with all the others held. DFT's are from central differences of 0.03 Å, which soften the turning of an X–H, so that a free H₂'s or HF's reads up to about 200i cm⁻¹. "}, "known_errors": ["Where 17 saddles from the same search were set against experiments, mostly for small molecules on silicon and metals, r²SCAN+rVV10's energy from the gas was off by 0.38 eV on average (70% of their mean size), and too low in 16. Against seven measured activation energies of eliminations from silanes, halodisilanes and germanes in the gas, r²SCAN+rVV10 with zero-point terms was off by 0.18 eV on average (8%), and missed our mark on the changes between like reactions (0.28 eV off, or about 100% of their mean size). On those molecules ωB97M-V (7%) and CCSD(T) (5%) met our marks. These checks, and any counts of repeated searches, are from calculations in our DFT code, another code. The quickest 26 of 28 steps that were searched afresh in both codes had the same sort of outcome, though in one a search found only a part of the path. Their r²SCAN+rVV10 barriers and other energies differed by a mean 0.018 eV (under 2%), and by at most 0.05 eV but for two reaction energies (0.13 and 0.28 eV), whose searches probably found different products. The other 2 weren't compared.", "In a random 44 steps with a whole barrier, a harder search from another seed moved that by a mean 0.04 eV (3%), and lowered no highest saddle by over 0.05 eV, but in two it found only a barrier 0.3 or 0.5 eV (5 or 48%) higher. Of eight with a partial or stray path, it lowered one by 1.05 eV (75% of those barriers' mean). Of 11 with no barrier, it gave a saddle in one. ", "Energies are electronic ones, extrapolated to no smearing, with no zero-point, thermal or entropy terms and no spin–orbit coupling. They hold for this slab and coverage, and the slab's size wasn't varied for this case."], "reacting_bonds": {"mechanism_searched": "The bond parts, and CF₂ bridges its two atoms.", "where_the_product's_search_began": "directly", "bonds_to_form": ["Si49–C81", "Si52–C81"], "bonds_to_break": ["Si49–Si52"]}, "outcome": "No path for this step was found, so the barrier is unknown. The search ended thus: “It reacted in another way first.” The product is the lowest that a separate search with the potential found, relaxed by DFT.", "values": [{"quantity": "barrier", "definition": "No path was found.", "eV": null}, {"quantity": "adsorption energy", "definition": "The energy of the adsorbed complex less that of the reactants apart. It's negative where the gas binds, before it reacts. Only places near the reacting sites were searched.", "eV": {"r²SCAN+rVV10": -0.13, "HSE06-D3(BJ)": -0.1, "rev-vdW-DF2": -0.11, "RPBE": 0.08}, "agreement": "The slab's 3 methods with dispersion agree on the sign, and span 0.03 eV, or 23% of r²SCAN+rVV10's value. RPBE, without dispersion, has the opposite sign to r²SCAN+rVV10.", "zero_point_term_to_add_eV": {"r²SCAN+rVV10": 0.02}}, {"quantity": "reaction energy", "definition": "The energy of the surface after the step less that of the reactants apart. It's negative where the step releases energy.", "eV": {"r²SCAN+rVV10": -2.3, "HSE06-D3(BJ)": -2.11, "rev-vdW-DF2": -2.1, "RPBE": -1.04}, "agreement": "The slab's 3 methods with dispersion agree on the sign, and span 0.20 eV, or 9% of r²SCAN+rVV10's value. RPBE, without dispersion, has the same sign as r²SCAN+rVV10.", "zero_point_term_to_add_eV": {"r²SCAN+rVV10": 0.1}}], "states": {"about": "All of these are r²SCAN+rVV10's, unless a key names another method. An atom's number is its place in the cell, and a bonded neighbour is any atom within about 1.3 times the sum of the covalent radii, which at a saddle can be a mere contact. Energies count from the surface before the step, with any arriving gas far away. A slab's gap and edges are those of the whole thin slab at its k-points, surface states and underside included, so they aren't the material's own. Those points omit Γ, so they can overstate even the slab's gap, and serve only to compare states. Where a molecule has no bound empty level, its LUMO is a state of its box. The dipole is the whole cell's, and is positive where its positive end is on top. Bader's charges are left out where their basins were doubtful, and on a slab with covalent bonds between like atoms, where their signs can mislead. Hirshfeld's are on another scale, and are usually several times smaller. ", "in_order": [{"state": "the surface before the step", "is": "a minimum", "lengths_Å": {"Si49–Si52": 2.42}, "bonded_neighbours_Å": {"Si49": "Cl73 2.06, Si41 2.35, Si48 2.35, Si52 2.42", "Si52": "Cl76 2.06, Si44 2.35, Si43 2.35, Si49 2.42"}, "hirshfeld_charges_e": {"Si49": 0.1, "Si52": 0.1}, "gap_eV": {"r²SCAN+rVV10": 1.51, "HSE06-D3(BJ)": 1.95}, "band_edges_from_the_vacuum_eV": {"r²SCAN+rVV10": {"highest_filled": -6.21, "lowest_empty": -4.71}, "HSE06-D3(BJ)": {"highest_filled": -6.55, "lowest_empty": -4.6}}, "dipole_e_Å": -0.65}, {"state": "the arriving gas", "is": "a molecule of CF₂", "bonded_neighbours_Å": {"C81": "F83 1.31, F82 1.31"}, "hirshfeld_charges_e": {"C81": 0.11}, "homo_lumo_gap_eV": {"r²SCAN+rVV10": 4.25, "HSE06-D3(BJ)": 5.7}}, {"state": "the adsorbed complex", "is": "a minimum off the path, the lowest that was found with the gas whole, which may lie at another site", "energy_eV": -0.13, "lengths_Å": {"C81–Cl77": 3.38, "F82–Cl77": 3.44}, "bonded_neighbours_Å": {"Cl77": "Si53 2.06", "C81": "F83 1.31, F82 1.31", "F82": "C81 1.31"}, "hirshfeld_charges_e": {"Cl77": -0.09, "C81": 0.1, "F82": -0.06}, "gap_eV": {"r²SCAN+rVV10": 1.51, "HSE06-D3(BJ)": 1.96}, "dipole_e_Å": -0.6}, {"state": "the surface after the step", "is": "a minimum", "energy_eV": -2.3, "lengths_Å": {"Si49–C81": 1.92, "Si52–C81": 1.92, "Si49–Si52": 3.34}, "bonded_neighbours_Å": {"Si49": "C81 1.92, Cl73 2.04, Si41 2.34, Si48 2.34", "Si52": "C81 1.92, Cl76 2.04, Si44 2.34, Si43 2.34", "C81": "F82 1.39, F83 1.39, Si49 1.92, Si52 1.92"}, "hirshfeld_charges_e": {"Si49": 0.15, "Si52": 0.15, "C81": 0.0}, "gap_eV": {"r²SCAN+rVV10": 1.58, "HSE06-D3(BJ)": 2.03}, "band_edges_from_the_vacuum_eV": {"r²SCAN+rVV10": {"highest_filled": -6.36, "lowest_empty": -4.78}, "HSE06-D3(BJ)": {"highest_filled": -6.71, "lowest_empty": -4.68}}, "dipole_e_Å": -0.74}]}, "structures": {"about": "Positions in Å of the reacting groups and the atoms that hold them, with the vacuum along +z. The minima and saddles are r²SCAN+rVV10's. The slab is periodic in its plane, so two bonded atoms may be printed a cell apart.", "the surface before the step": "Si41 4.14 6.73 13.72; Si43 4.01 1.43 13.72; Si44 6.73 4.14 13.71; Si48 1.42 4.01 13.72; Si49 3.22 4.93 14.93; Si52 4.93 3.22 14.93; Cl73 2.73 5.43 16.86; Cl76 5.44 2.73 16.86", "the surface after the step": "Si41 4.15 6.77 13.69; Si43 4.00 1.39 13.69; Si44 6.77 4.15 13.69; Si48 1.39 4.00 13.69; Si49 2.90 5.26 14.96; Si52 5.26 2.90 14.96; Cl73 1.92 6.23 16.46; Cl76 6.23 1.93 16.46; C81 4.08 4.08 15.91; F82 3.29 3.29 16.75; F83 4.86 4.86 16.75"}, "run_times": ["search for the step's paths with the learned potential PET-MAD and D3(BJ), 2 runs (83 atoms): 3,581 to 5,878 s each on 16 vCPUs (AMD EPYC).", "starts for a second search with the learned potential PET-MAD and D3(BJ), 2 runs (83 atoms): 82 to 145 s each on 8 vCPUs (AMD EPYC, Intel Xeon).", "searches for saddles and their ends with a learned potential, and not DFT, 2 runs (83 atoms): 67 to 72 s each on one shared H100.", "search for the lowest product with the learned potential PET-MAD and D3(BJ) (83 atoms): 198 s on 16 vCPUs (AMD EPYC).", "r²SCAN+rVV10 relaxation in VASP, with the learned potential PET-MAD choosing the steps (80 atoms): 1,201 s on 16 vCPUs (AMD EPYC).", "r²SCAN+rVV10 single point in VASP, after a rough start in RPBE, 7 runs (80 to 83 atoms): 242 to 391 s each on 32 vCPUs (AMD EPYC, Intel Xeon).", "r²SCAN+rVV10 relaxation of a molecule in VASP, with the learned potential PET-MAD choosing the steps (3 atoms): 310 s on 8 vCPUs (AMD EPYC).", "r²SCAN+rVV10 single point of a molecule in VASP, after a rough start in RPBE (3 atoms): 97 s on 8 vCPUs (AMD EPYC).", "r²SCAN+rVV10 relaxation in VASP, with the learned potential PET-MAD choosing the steps, 6 runs (80 to 83 atoms): 423 to 1,094 s each on 32 vCPUs (AMD EPYC).", "rev-vdW-DF2 single point of a molecule in VASP, after a rough start in RPBE (3 atoms): 81 s on 8 vCPUs (AMD EPYC).", "RPBE single point of a molecule in VASP, after a rough start in RPBE (3 atoms): 53 s on 8 vCPUs (AMD EPYC).", "HSE06-D3(BJ) single point of a molecule in VASP, after a rough start in RPBE (3 atoms): 32 s on 8 vCPUs (AMD EPYC).", "rev-vdW-DF2 single point in VASP, after a rough start in RPBE, 5 runs (80 to 83 atoms): 271 to 376 s each on 16 vCPUs (AMD EPYC, Intel Xeon).", "RPBE single point in VASP, after a rough start in RPBE, 5 runs (80 to 83 atoms): 158 to 193 s each on 16 vCPUs (AMD EPYC, Intel Xeon).", "HSE06-D3(BJ) single point in VASP, after a rough start in RPBE, 5 runs (80 to 83 atoms): 681 to 3,041 s each on 32 vCPUs (AMD EPYC, Intel Xeon).", "r²SCAN+rVV10 force constants by finite differences in VASP, 5 runs (80 to 83 atoms): 3,422 to 10,313 s each on 32 vCPUs (AMD EPYC).", "r²SCAN+rVV10 force constants by finite differences in VASP (3 atoms): 523 s on 8 vCPUs (AMD EPYC).", "r²SCAN+rVV10 search for saddles and their ends in VASP, with the learned potential PET-MAD choosing the steps (83 atoms): 15,165 s on 32 vCPUs (AMD EPYC)."]}